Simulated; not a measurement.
{"formula": "Eu2MgSi2O7", "space_group": "P-42_1m", "property": "lattice thermal conductivity", "of": {"temperature_K": 300}, "method": {"name": "the phonons' Boltzmann equation with three-phonon, four-phonon and isotope scattering but none by spins, and wave-like tunnelling between branches, on forces from r²SCAN", "program": "The DFT code, phono3py 4.13 and FourPhonon 1.3, with our own scripts for the force constants", "known_error": "In our test of r²SCAN near 300 K on 44 crystals that are bonded in three dimensions, it lay typically 13% above single crystals' measured values and 50% above polycrystals', and one in ten was off by a factor of 2. None of those was a metal or a magnet, or held hydrogen."}, "notes": ["The conductivity is a mean over directions, for the perfect lattice as it is at 0 K, whether or not that survives to this temperature.", "The force constants were fitted to the forces in 58 randomly displaced supercells, without the long-range forces of Born charges, for which the crystal's gap in r²SCAN is too narrow.", "The forces are those of the ferromagnetic state that was calculated, at 0 K. Heat that the spins carry is left out, and so is their scattering of phonons. That scattering would lower the lattice's part, above all where the spins are disordered. In our test at 300 K, MnF₂, MnO and MnTe, and NiO and Fe₂O₃ with a U, came out at 0.7 to 1.4 times their measured conductivities, but Cr₂O₃ at 3.4 times.", "The strongest bonds set the cubic forces' share, which says little of a loosely held atom.", "The carriers' medians are weighted by the heat that each mode carries, and that of the free path needn't be the product of the other two. These medians follow whichever modes still carry the heat, so more scattering can raise them.", "Branches are counted from the lowest at each wavevector.", "The phonons' mesh has 225 wavevectors, and a listed mode's share of the heat is that of all its equivalent wavevectors together. The modes nearest Γ also stand for the longer waves that the mesh misses, so their shares, and those of the lowest frequencies, depend on the mesh.", "Tunnelling between branches is in the conductivity, and is left out of the shares of the heat and of the medians.", "An element's sites are numbered in the order in which the structure lists them.", "The heat capacity and the diffusivity too are the vibrations' alone.", "Wavevectors q are in the reciprocal axes of the conventional cell.", "The remaining notes are on the crystal's structure and ground state.", "r²SCAN can make the volume of a compound of divalent Eu 5% too small.", "r²SCAN puts europium's filled 4f states too high, so the real gap may be much wider than r²SCAN's.", "r²SCAN can choose the wrong magnetic order, or give one to a crystal that really has none."], "caution": "The crystal's structure or ground state is in some doubt; see the notes after the results.", "structure": {"cell": {"a": 7.999, "c": 5.15}, "sites": [["Eu", "4e", 0.1644, 0.6644, 0.4912], ["Mg", "2a", 0, 0, 0], ["Si", "4e", 0.3608, 0.8608, 0.0557], ["O", "2c", 0, 0.5, 0.8395], ["O", "4e", 0.359, 0.859, 0.744], ["O", "8f", 0.0795, 0.1896, 0.801]], "relaxed_in": "r²SCAN", "starting_structure": "a measured one from the Crystallography Open Database"}, "values": {"conductivity_W_per_m_K": 2.1, "conductivity_by_axis_W_per_m_K": {"a": 2.3, "b": 2.3, "c": 1.6}, "isotopically_pure_conductivity_W_per_m_K": 2.1, "conductivity_in_100_nm_grains_W_per_m_K": 1.6, "conductivity_by_axis_within_one_100_nm_grain_W_per_m_K": {"a": 1.8, "b": 1.8, "c": 1.1}, "frequency_below_which_heat_is_carried_in_100_nm_grains_cm-1": {"50%": 54, "90%": 377}, "percent_of_heat_by_the_lowest_three_branches_in_100_nm_grains": 58, "lattice_thermal_diffusivity_mm2_per_s": 0.97, "isochoric_heat_capacity_MJ_per_m3_K": 2.13, "heat_carriers": {"median_free_path_nm": 26, "median_speed_km_per_s": 2.6, "median_lifetime_ps": 9.8, "percent_of_heat_capacity_that_carries_half_the_heat": 0.4}, "frequency_below_which_heat_is_carried_cm-1": {"50%": 41, "90%": 337}, "percent_of_heat_by_frequency_cm-1": {"0 to 50": 59, "50 to 100": 17, "100 to 150": 3, "150 to 200": 2, "200 to 250": 3, "250 to 300": 4, "300 to 350": 3, "350 to 400": 2, "400 to 450": 0, "450 to 500": 2, "over 500": 5}, "percent_of_heat_by_branch": {"1": 22, "2": 31, "3": 17, "4": 2, "5": 0, "6": 0, "7 to 72": 27}, "modes_that_carry_the_most_heat": [{"branch": 2, "at": "q = (1/5, 0, 0)", "equivalent_wavevectors": 4, "frequency_cm-1": 27, "speed_km_per_s": 3.0, "lifetime_ps": 57, "percent_of_heat": 13.7}, {"branch": 1, "at": "q = (1/5, 0, 1/9)", "equivalent_wavevectors": 8, "frequency_cm-1": 31, "speed_km_per_s": 2.6, "lifetime_ps": 28, "percent_of_heat": 7.9}, {"branch": 3, "at": "q = (0, 0, 1/9)", "equivalent_wavevectors": 2, "frequency_cm-1": 38, "speed_km_per_s": 5.2, "lifetime_ps": 27, "percent_of_heat": 7.5}, {"branch": 3, "at": "q = (1/5, 0, 0)", "equivalent_wavevectors": 4, "frequency_cm-1": 43, "speed_km_per_s": 4.3, "lifetime_ps": 12, "percent_of_heat": 5.9}, {"branch": 2, "at": "q = (1/5, 0, 1/9)", "equivalent_wavevectors": 8, "frequency_cm-1": 34, "speed_km_per_s": 2.8, "lifetime_ps": 14, "percent_of_heat": 4.8}, {"branch": 2, "at": "q = (1/5, 1/5, 1/9)", "equivalent_wavevectors": 8, "frequency_cm-1": 40, "speed_km_per_s": 2.6, "lifetime_ps": 14, "percent_of_heat": 3.4}, {"branch": 1, "at": "q = (1/5, 0, 0)", "equivalent_wavevectors": 4, "frequency_cm-1": 24, "speed_km_per_s": 2.8, "lifetime_ps": 14, "percent_of_heat": 2.8}, {"branch": 1, "at": "q = (1/5, 1/5, 0)", "equivalent_wavevectors": 4, "frequency_cm-1": 32, "speed_km_per_s": 2.5, "lifetime_ps": 18, "percent_of_heat": 2.4}], "heat_capacity_weighted_anharmonic_linewidth_percent_of_frequency": 3.6, "cubic_forces_at_classical_thermal_displacements_percent_of_harmonic": 15, "four_phonon_percent_of_heat_carrying_phonons_scattering": 10, "tunnelling_percent_of_conductivity": 19}, "ground_state": {"method": "r²SCAN", "program": "dft", "energy_above_hull_meV_per_atom": 0, "magnetic_order": "ferromagnetic", "kind_of_order_is_decided_in_this_method": false}, "notes_on_the_results": {"notes": ["The conductivity would be 9% higher without four-phonon scattering, and unchanged in the relaxation-time approximation.", "Our own correction for the longest sound waves, which phono3py's mesh samples poorly, gives 17% of the conductivity.", "The grains' walls are taken to scatter every phonon. The conductivity in grains includes 0.38 W/(m K) of tunnelling, which was calculated again with the walls' scattering added to the modes' widths. The values by axis within one grain include tunnelling.", "Tunnelling isn't calculated again for the mean values without four-phonon scattering and with one isotope of each element, but is held at 0.38 W/(m K).", "By the fitted force constants, the lowest optical mode at Γ is 64 cm⁻¹, moving the atoms mostly perpendicular to c, with 97% of its kinetic energy on Eu; and the lowest mode of the waves that double the cell, at X, is 52 cm⁻¹, moving the atoms mostly along c, with 68% of its kinetic energy on Eu and 21% on O (13% on O3). A mode can be low because its atoms are heavy, so these shares needn't show which atom is held most loosely.", "A separate calculation of its harmonic spectrum, by frozen waves, found no imaginary mode at its own wavevectors.", "The remaining notes are on the crystal's structure and ground state.", "The magnetic order is undecided, since the lowest states are too close to rank with confidence.", "The gap depends on the order: in r²SCAN and on the same k-points, another state, with opposed spins and no net moment, has a gap that is 0.12 eV wider."]}, "run_times": {"this_property": ["Drawing of randomly displaced supercells: 2 s on 4 vCPUs (Intel Xeon).", "r²SCAN single point, 62 runs (spin-polarised): from 60 s (72 atoms, 18 k-points) to 5.4 min (120 atoms, 3×3×3 k-mesh) on 16 vCPUs (AMD EPYC), summing to 2.2 h.", "phono3py and FourPhonon, phonon Boltzmann transport with three-phonon scattering and randomly sampled four-phonon processes, after a fit of force constants to given forces (24 atoms, 225 three-phonon q-points): 2.7 min on 16 vCPUs (Intel Xeon).", "Together these used 37 vCPU-hours."]}}